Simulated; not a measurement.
{"formula": "LiAg2IBr2", "space_group": "Cmc2_1", "property": "orbital make-up of the electronic states", "method": {"name": "r²SCAN+rVV10, with Löwdin's projections of the states", "program": "our DFT code", "known_error": "In our tests on 61 crystals, our DFT code and VASP agreed within 0.05 eV on a centre and 1 point on a share nine times in ten, but another choice of orbitals often changes a share by 10 to 60% of itself, and typically moves a centre by 0.1 eV, or by 0.3 for an early metal's d and 0.7 for a metal's p."}, "notes": ["Our DFT code projects the states on free atoms' orbitals, made orthogonal by Löwdin's method, and our own script averages over energy, so counts and shares are approximate.", "A shell's centre is the mean energy of the middle 80% of its filled states, over all its element's atoms, and its marks are the means around their 10% and 90% points. Its count includes its share of the bonds, so a formally empty shell has one too.", "Energies are from the valence-band top, and states are counted down to −12 eV, or −17 for I 5p and Br 4p. A shell may have gaps between its marks, so its centre is a mean and needn't be a level. Weight in a distant band can pull a mark far out, and the centre too.", "The shares of the highest filled and the lowest empty state are means over any states that are degenerate with them. Those within 0.3 eV can differ, since a flatter band nearby can outweigh that state.", "These states are calculated without spin–orbit coupling, which would split Br 4p and I 5p.", "The remaining notes are on the crystal's structure and ground state.", "r²SCAN+rVV10 puts Cu's and Ag's filled d levels too high, so such a compound's gap is typically 1 to 2 eV too narrow, and can close.", "With spin–orbit coupling a gap in r²SCAN+rVV10 is usually too narrow, so it needn't be nearer the real one than the gap without."], "caution": "Some of these results are doubtful; see the notes after them.", "values": {"filled_shells": {"Ag 4d": {"electrons_per_atom": 9.9, "centre_eV": -2.27, "lower_mark_eV": -3.6, "upper_mark_eV": -0.7}, "I 5p": {"electrons_per_atom": 5.6, "centre_eV": -1.91, "lower_mark_eV": -3.5, "upper_mark_eV": -0.4}, "Br 4p": {"electrons_per_atom": 5.6, "centre_eV": -2.63, "lower_mark_eV": -3.8, "upper_mark_eV": -0.6}}, "shares_within_0.3_eV_of_the_valence_band_top_percent": {"Ag 4d": 38, "Br 4p": 37, "I 5p": 24, "the rest": 1}, "shares_within_0.3_eV_of_the_conduction_band_bottom_percent": {"I 5p": 4, "Br 4p": 4, "the rest": 92}, "shares_of_the_highest_filled_state_percent": {"Br 4p": 41, "Ag 4d": 36, "I 5p": 23, "the rest": 1}, "shares_of_the_lowest_empty_state_percent": {"I 5p": 3, "Br 4p": 2, "the rest": 95}}, "structure": {"cell": {"a": 12.972, "b": 7.599, "c": 7.22}, "sites": [["Li", "4a", 0, 0.195, 0], ["Ag", "8b", 0.1643, 0.3263, 0.4618], ["I", "4a", 0, 0.1473, 0.6239], ["Br", "8b", 0.1641, 0.3383, 0.0907]], "relaxed_in": "r²SCAN+rVV10", "starting_structure": "a calculated one from the Alexandria database"}, "ground_state": {"method": "r²SCAN+rVV10", "program": "our DFT code", "energy_above_hull_meV_per_atom": 77, "magnetic_order": "none"}, "notes_on_the_results": {"notes": ["The rest of the states lies in shells that aren't named, such as most elements' outer s, or in no orbital, as between the atoms. At the conduction-band bottom it is so large that the named shells are a poor description. Most metals' empty p shells aren't projected on, so their neighbours' counts and shares take in part of that weight."]}, "run_times": {"this_property": ["Our DFT code, r²SCAN+rVV10 single point with density of states (12 atoms, 4×4×4 k-mesh, 648-point k-mesh for the density of states): 69 s on 16 vCPUs (Intel Xeon)."]}}